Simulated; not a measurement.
{"formula": "La2AuAl", "space_group": "P4/mmm", "property": "relaxed structure and formation energy", "method": {"name": "r²SCAN", "program": "dft", "known_error": "On alloys and other crystals with few anions or none in our tests, it missed measured formation enthalpies by 0.05 eV per atom and volumes by 1.5% on average. Its competing phases and elements may have used any of our builds. Put on one zero, their energies agreed within 0.13 meV per atom in nine of ten, but about one magnetic run in fifty ended in another state."}, "notes": ["A learned potential took the relaxation's first steps, and DFT finished it. No distortion of lower symmetry was looked for, except any that an order of spins or orbitals brings, so the crystal may be unstable against one.", "The values with spin–orbit coupling rest on a further run, with no atom moved. All the others leave it out.", "The hull is built from a list of measured and predicted phases of these elements, in the same method. Most of those were relaxed by a learned potential and then loosely by DFT, which in a few left the potential's cell as it was.", "In our tests the cohesive energies of 22 transition metals missed by 0.4 eV per atom on average, and a compound carries its elements' errors in proportion.", "The states at the Fermi level are averaged over about 0.1 eV.", "The formation energy is relative to double hcp La, fcc Au and fcc Al.", "Our list of phases has no other structure of this formula, so none was compared."], "structure": {"cell": {"a": 3.716, "c": 7.921}, "sites": [["La", "2g", 0, 0, 0.2446], ["Au", "1c", 0.5, 0.5, 0], ["Al", "1d", 0.5, 0.5, 0.5]], "relaxed_in": "r²SCAN", "before_relaxation": {"source": "a calculated one from the Alexandria database", "space_group": "P4/mmm", "cell": {"a": 3.734, "c": 7.836}, "sites": [["La", "2g", 0, 0, 0.2482], ["Au", "1c", 0.5, 0.5, 0], ["Al", "1d", 0.5, 0.5, 0.5]]}}, "values": {"formation_energy_eV_per_atom": -0.603, "energy_above_hull_meV_per_atom": 80, "cohesive_energy_eV_per_atom": 4.32, "band_gap_eV": 0.0, "states_at_fermi_level_per_eV_per_atom": 0.79, "unenhanced_sommerfeld_coefficient_mJ_per_K2_per_mol_of_atoms": 1.87, "density_g_per_cm3": 7.62, "volume_Å3_per_atom": 27.35, "magnetic_order": "none", "formation_energy_with_spin_orbit_eV_per_atom": -0.608, "band_gap_with_spin_orbit_eV": 0.0, "states_at_fermi_level_with_spin_orbit_per_eV_per_atom": 0.75, "dimensions_of_bonding": 3, "is_polar": false, "nearest_neighbours_Å": {"La–Au": 3.26, "La–Al": 3.32}, "neighbours": {"La": "4 Au at 3.26 Å, 4 Al at 3.32 Å and 5 La (4 at 3.72 and 1 at 3.87 Å)", "Au": "8 La at 3.26 Å", "Al": "8 La at 3.32 Å"}, "shortest_distances_of_other_pairs_Å": {"Au–Au": 3.72, "Al–Al": 3.72, "Au–Al": 3.96}, "lowest_mixture_of_other_formulas": [{"formula": "LaAl", "space_group": "Cmcm", "share_of_atoms": 0.5, "formation_energy_eV_per_atom": -0.466, "structure_is_from": "the Materials Project"}, {"formula": "LaAu", "space_group": "Cmcm", "share_of_atoms": 0.5, "formation_energy_eV_per_atom": -0.9, "structure_is_from": "the Materials Project"}], "energy_above_that_mixture_meV_per_atom": 80}, "notes_on_the_results": {"notes": ["No lower state came from starting with parallel or opposed spins."]}, "run_times": {"relaxation_and_ground_state": ["The learned potential PET-MAD, first guess at the structure, which DFT may not use (4 atoms): 13 s on 4 vCPUs (AMD EPYC).", "r²SCAN single point, 12 runs: from 3 s (4 atoms, 300 k-points, light settings) to 22 s (8 atoms, 196 k-points, spin-polarised, light settings) on 4 vCPUs (AMD EPYC), summing to 1.9 min.", "r²SCAN relaxation (4 atoms, 384 k-points, 4 steps): 10 s on 4 vCPUs (AMD EPYC).", "r²SCAN relaxation (4 atoms, 1,960 k-points, 5 steps): 11 s on 16 vCPUs (AMD EPYC).", "r²SCAN single point with band energies (4 atoms, 384 k-points, bands at 205 k-points): 11 s on 4 vCPUs (AMD EPYC).", "r²SCAN single point with density of states (4 atoms, 1,600 k-points): 15 s on 4 vCPUs (AMD EPYC).", "r²SCAN+SOC single point with density of states (4 atoms, 1,600 k-points): 18 s on 16 vCPUs (AMD EPYC).", "Together these used 18 vCPU-minutes."]}}